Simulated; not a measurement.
{"formula": "SrHBr3", "space_group": "Pna2_1", "property": "orbital make-up of the electronic states", "method": {"name": "r²SCAN+rVV10, with Löwdin's projections of the states", "program": "our DFT code", "known_error": "In our tests on 61 crystals, our DFT code and VASP agreed within 0.05 eV on a centre and 1 point on a share nine times in ten, but another choice of orbitals often changes a share by 10 to 60% of itself, and typically moves a centre by 0.1 eV, or by 0.3 for an early metal's d and 0.7 for a metal's p."}, "notes": ["Our DFT code projects the states on free atoms' orbitals, made orthogonal by Löwdin's method, and our own script averages over energy, so counts and shares are approximate.", "A shell's centre is the mean energy of the middle 80% of its filled states, over all its element's atoms, and its marks are the means around their 10% and 90% points. Its count includes its share of the bonds, so a formally empty shell has one too.", "Energies are from the valence-band top, and states are counted down to −12 eV, or −17 for Br 4p. A shell may have gaps between its marks, so its centre is a mean and needn't be a level. Weight in a distant band can pull a mark far out, and the centre too.", "The shares of the highest filled and the lowest empty state are means over any states that are degenerate with them. Those within 0.3 eV can differ, since a flatter band nearby can outweigh that state.", "The empty d shell of Sr is projected on for the shares, and not for the counts.", "The d shell of Sr is wide enough to take in part of the neighbours' states, so its weight in the filled states can be too high.", "These states are calculated without spin–orbit coupling, which would split Br 4p.", "The remaining notes are on the crystal's structure and ground state.", "The gap of a halide in r²SCAN+rVV10 is typically 25 to 35% too narrow, by our tests."], "caution": "Some of these results are doubtful; see the notes after them.", "structure": {"cell": {"a": 8.572, "b": 8.127, "c": 7.917}, "sites": [["Sr", "4a", 0.1377, 0.1295, 0], ["H", "4a", 0.0622, 0.6288, 0.0893], ["Br", "4a", 0.0004, 0.4955, 0.4665], ["Br", "4a", 0.1487, 0.8164, 0.2365], ["Br", "4a", 0.153, 0.8563, 0.7243]], "relaxed_in": "r²SCAN+rVV10", "starting_structure": "a calculated one from the Alexandria database"}, "values": {"filled_shells": {"H 1s": {"electrons_per_atom": 0.6, "centre_eV": -5.21, "lower_mark_eV": -5.5, "upper_mark_eV": -4.0}, "Br 4p": {"electrons_per_atom": 5.6, "centre_eV": -1.41, "lower_mark_eV": -3.5, "upper_mark_eV": -0.4}}, "shares_within_0.3_eV_of_the_valence_band_top_percent": {"Br 4p": 97, "Sr 4d": 2, "the rest": 1}, "shares_within_0.3_eV_of_the_conduction_band_bottom_percent": {"H 1s": 16, "Br 4p": 9, "Sr 4d": 8, "the rest": 67}, "shares_of_the_highest_filled_state_percent": {"Br 4p": 97, "Sr 4d": 2}, "shares_of_the_lowest_empty_state_percent": {"H 1s": 13, "Br 4p": 5, "Sr 4d": 4, "the rest": 78}}, "ground_state": {"method": "r²SCAN+rVV10", "program": "our DFT code", "energy_above_hull_meV_per_atom": 28, "magnetic_order": "none"}, "notes_on_the_results": {"notes": ["The rest of the states lies in shells that aren't named, such as most elements' outer s, or in no orbital, as between the atoms. At the conduction-band bottom it is so large that the named shells are a poor description. Most metals' empty p shells aren't projected on, so their neighbours' counts and shares take in part of that weight."]}, "run_times": {"this_property": ["Our DFT code, r²SCAN+rVV10 single point with density of states, 2 runs (20 atoms, 36 k-points, 7×7×7 k-mesh for the density of states): 32 to 34 s each on 16 vCPUs (AMD EPYC).", "Of these, the runs added for the analysis of the shells (methods run: r²SCAN+rVV10) used 8.5 vCPU-minutes.", "Of these, the runs added for the analysis of the band edges (methods run: r²SCAN+rVV10) used 9.1 vCPU-minutes.", "A calculation may also rest on runs that weren't added for it."]}}